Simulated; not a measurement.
{"material": "amorphous P₀.₉Mg₀.₁O₂.₃₅ on GaN", "family": "amorphous insulators on GaN and silicon carbide", "design": {"channel": "GaN", "host": "P", "guest": "Mg", "share": 0.1, "nitrogen": 0}, "what": "one periodic stack of amorphous P₀.₉Mg₀.₁O₂.₃₅ and GaN(0001), with two interfaces", "formula": "Ga120Mg3H18N120O87P30", "method": "Quenched from the melt with the learned potential PET-MAD, and partly relaxed in r²SCAN with the channel's inner planes held. The barriers use this stack's line-up, HSE06 edges for the channel, and dielectric-dependent PBE0 edges for the vibrating glass. The channel is two mirrored halves, whose backs are capped with hydrogen and face each other across a gap.", "check_against_measurements": {"summary": "Barriers for holes were compared with 18 photoemission values from three groups, mostly of simple oxides on GaN. A change of insulator within one group's values was 0.63 eV off, against 1.03 eV for predicting no change, but among the metal oxides alone it was hardly better than predicting no change. Barriers for electrons failed the same check (1.6 eV off, no better than no change), and oxynitrides, the interface's own dipole and the other properties are unchecked.", "properties": {"barrier for holes": {"bar": "missed, with an error in a change of 0.63 eV, where 0.5 was allowed and predicting no change gives 1.03", "least_change_taken_as_resolved": "0.65 eV"}}, "failed": {"barrier for electrons": "an error in a change of 1.63 eV, against a bar of 0.50 and 1.60 for predicting no change"}}, "known_limit": "Against 12 measured cases on GaN and SiC, ten of this method's conduction edges were within about 0.8 eV, as often high as low. MgO's was about 3 eV too low, and that of an oxide of Al and Ti 1.5 eV too high. So a change in the barrier for electrons between insulators was no better than predicting none.", "caveats": ["By our own rule, a cell is partly crystallised if its cations' strongest Bragg peak is over half a perfect crystal's. Glassy ones have 0.15 to 0.4 of it, and some lie between.", "The hybrid's gaps of these glasses can miss those of real films by about 2 eV either way. Silica's is 9.9 eV against a measured 8.9 (Afanas'ev and Stesmans, 2000), and MgO's barriers on GaN are 2.3 eV for holes and 0.1 for electrons, against a measured 1.2 and 2.8 (Supardan and colleagues, 2019)."], "quench_ps": 13.8, "partly_crystallised": false, "strongest_bragg_peak_of_the_cations": 0.241, "barriers_ev": {"electrons": null, "holes": null}, "r2scan_gap_at_one_k_point_ev": 0.072, "largest_force_left_ev_angstrom": 0.178, "structure_from_learned_potential": {"lattice_angstrom": [[9.567, 5.524, 0.0], [-9.567, 5.524, 0.0], [0.0, 0.0, 51.433]], "sites_fractional": [["Ga", 0.009, 0.4998, 0.5467], ["Ga", 0.167, 0.8337, 0.5444], ["Ga", 0.0047, 0.9991, 0.546], ["Ga", 0.1643, 0.3289, 0.5433], ["Ga", 0.339, 0.6688, 0.5427], ["Ga", 0.3345, 0.1644, 0.5446], ["Ga", 0.4937, 0.4952, 0.5426], ["Ga", 0.6678, 0.8354, 0.5439], ["Ga", 0.5029, 0.0031, 0.5441], ["Ga", 0.6682, 0.3318, 0.5449], ["Ga", 0.8254, 0.6682, 0.548], ["Ga", 0.8322, 0.1666, 0.5441], ["N", 0.1692, 0.6675, 0.5336], ["N", 0.335, 0.9986, 0.5321], ["N", 0.1681, 0.1654, 0.5325], ["N", 0.3276, 0.4969, 0.5312], ["N", 0.5035, 0.8378, 0.532], ["N", 0.5013, 0.3316, 0.5331], ["N", 0.6617, 0.6638, 0.5326], ["N", 0.8393, 0.0025, 0.5334], ["N", 0.6681, 0.1681, 0.5312], ["N", 0.8389, 0.5044, 0.5366], ["N", 0.9946, 0.8273, 0.5335], ["N", 0.9988, 0.3332, 0.5326], ["Ga", 0.1666, 0.6668, 0.4949], ["Ga", 0.3339, 0.9998, 0.4945], ["Ga", 0.1666, 0.166, 0.4946], ["Ga", 0.3323, 0.4994, 0.4938], ["Ga", 0.501, 0.8347, 0.4942], ["Ga", 0.5, 0.3323, 0.4947], ["Ga", 0.6668, 0.6666, 0.4947], ["Ga", 0.835, 0.0008, 0.495], ["Ga", 0.6667, 0.1667, 0.4941], ["Ga", 0.8346, 0.5014, 0.4961], ["Ga", 0.9986, 0.8323, 0.4953], ["Ga", 0.9995, 0.3335, 0.4946], ["N", 0.0, 0.5, 0.4826], ["N", 0.1667, 0.8333, 0.4826], ["N", 0.0, 0.0, 0.4826], ["N", 0.1667, 0.3333, 0.4826], ["N", 0.3333, 0.6667, 0.4826], ["N", 0.3333, 0.1667, 0.4826], ["N", 0.5, 0.5, 0.4826], ["N", 0.6667, 0.8333, 0.4826], ["N", 0.5, 0.0, 0.4826], ["N", 0.6667, 0.3333, 0.4826], ["N", 0.8333, 0.6667, 0.4826], ["N", 0.8333, 0.1667, 0.4826], ["Ga", 0.0, 0.5, 0.4445], ["Ga", 0.1667, 0.8333, 0.4445], ["Ga", 0.0, 0.0, 0.4445], ["Ga", 0.1667, 0.3333, 0.4445], ["Ga", 0.3333, 0.6667, 0.4445], ["Ga", 0.3333, 0.1667, 0.4445], ["Ga", 0.5, 0.5, 0.4445], ["Ga", 0.6667, 0.8333, 0.4445], ["Ga", 0.5, 0.0, 0.4445], ["Ga", 0.6667, 0.3333, 0.4445], ["Ga", 0.8333, 0.6667, 0.4445], ["Ga", 0.8333, 0.1667, 0.4445], ["N", 0.1667, 0.6667, 0.4321], ["N", 0.3333, 1.0, 0.4321], ["N", 0.1667, 0.1667, 0.4321], ["N", 0.3333, 0.5, 0.4321], ["N", 0.5, 0.8333, 0.4321], ["N", 0.5, 0.3333, 0.4321], ["N", 0.6667, 0.6667, 0.4321], ["N", 0.8333, 1.0, 0.4321], ["N", 0.6667, 0.1667, 0.4321], ["N", 0.8333, 0.5, 0.4321], ["N", 0.0, 0.8333, 0.4321], ["N", 1.0, 0.3333, 0.4321], ["Ga", 0.1667, 0.6667, 0.394], ["Ga", 0.3333, 1.0, 0.394], ["Ga", 0.1667, 0.1667, 0.394], ["Ga", 0.3333, 0.5, 0.394], ["Ga", 0.5, 0.8333, 0.394], ["Ga", 0.5, 0.3333, 0.394], ["Ga", 0.6667, 0.6667, 0.394], ["Ga", 0.8333, 1.0, 0.394], ["Ga", 0.6667, 0.1667, 0.394], ["Ga", 0.8333, 0.5, 0.394], ["Ga", 0.0, 0.8333, 0.394], ["Ga", 1.0, 0.3333, 0.394], ["N", 0.0, 0.5, 0.3816], ["N", 0.1667, 0.8333, 0.3816], ["N", 0.0, 0.0, 0.3816], ["N", 0.1667, 0.3333, 0.3816], ["N", 0.3333, 0.6667, 0.3816], ["N", 0.3333, 0.1667, 0.3816], ["N", 0.5, 0.5, 0.3816], ["N", 0.6667, 0.8333, 0.3816], ["N", 0.5, 0.0, 0.3816], ["N", 0.6667, 0.3333, 0.3816], ["N", 0.8333, 0.6667, 0.3816], ["N", 0.8333, 0.1667, 0.3816], ["Ga", 0.0, 0.5, 0.3435], ["Ga", 0.1667, 0.8333, 0.3435], ["Ga", 0.0, 0.0, 0.3435], ["Ga", 0.1667, 0.3333, 0.3435], ["Ga", 0.3333, 0.6667, 0.3435], ["Ga", 0.3333, 0.1667, 0.3435], ["Ga", 0.5, 0.5, 0.3435], ["Ga", 0.6667, 0.8333, 0.3435], ["Ga", 0.5, 0.0, 0.3435], ["Ga", 0.6667, 0.3333, 0.3435], ["Ga", 0.8333, 0.6667, 0.3435], ["Ga", 0.8333, 0.1667, 0.3435], ["N", 0.1667, 0.6667, 0.3311], ["N", 0.3333, 1.0, 0.3311], ["N", 0.1667, 0.1667, 0.3311], ["N", 0.3333, 0.5, 0.3311], ["N", 0.5, 0.8333, 0.3311], ["N", 0.5, 0.3333, 0.3311], ["N", 0.6667, 0.6667, 0.3311], ["N", 0.8333, 1.0, 0.3311], ["N", 0.6667, 0.1667, 0.3311], ["N", 0.8333, 0.5, 0.3311], ["N", 0.0, 0.8333, 0.3311], ["N", 1.0, 0.3333, 0.3311], ["H", 0.3333, 1.0, 0.3113], ["H", 0.1667, 0.1667, 0.3113], ["H", 0.3333, 0.5, 0.3113], ["H", 0.5, 0.8333, 0.3113], ["H", 0.6667, 0.6667, 0.3113], ["H", 0.6667, 0.1667, 0.3113], ["H", 0.8333, 0.5, 0.3113], ["H", 0.0, 0.8333, 0.3113], ["H", 1.0, 0.3333, 0.3113], ["Ga", 0.0008, 0.493, 0.9986], ["Ga", 0.1691, 0.8323, 0.0015], ["Ga", 0.0058, 0.0016, 0.003], ["Ga", 0.1644, 0.3289, 0.0027], ["Ga", 0.3326, 0.6681, 0.9993], ["Ga", 0.3366, 0.1667, 0.002], ["Ga", 0.4942, 0.4963, 0.9988], ["Ga", 0.6755, 0.8334, 0.9977], ["Ga", 0.5018, 0.9999, 0.0009], ["Ga", 0.6717, 0.3366, 0.9978], ["Ga", 0.8384, 0.6685, 0.0003], ["Ga", 0.8324, 0.1615, 0.0017], ["N", 0.1656, 0.6641, 0.0128], ["N", 0.3355, 0.0003, 0.0134], ["N", 0.1707, 0.1669, 0.0139], ["N", 0.3315, 0.5011, 0.012], ["N", 0.5082, 0.8334, 0.0114], ["N", 0.5026, 0.3359, 0.012], ["N", 0.665, 0.6627, 0.0106], ["N", 0.8345, 0.9969, 0.0129], ["N", 0.6664, 0.1682, 0.0118], ["N", 0.8362, 0.5025, 0.0116], ["N", 0.0039, 0.8326, 0.0136], ["N", 0.9971, 0.3286, 0.0135], ["Ga", 0.1663, 0.6657, 0.0504], ["Ga", 0.3335, 0.9998, 0.051], ["Ga", 0.1673, 0.1667, 0.0515], ["Ga", 0.3338, 0.5011, 0.0504], ["Ga", 0.5017, 0.8332, 0.0499], ["Ga", 0.5012, 0.3345, 0.0502], ["Ga", 0.6662, 0.6663, 0.0497], ["Ga", 0.8325, 0.9991, 0.0508], ["Ga", 0.6663, 0.1675, 0.0503], ["Ga", 0.834, 0.5002, 0.0499], ["Ga", 0.0007, 0.8325, 0.0511], ["Ga", 0.9994, 0.3335, 0.051], ["N", 0.0, 0.5, 0.0629], ["N", 0.1667, 0.8333, 0.0629], ["N", 0.0, 0.0, 0.0629], ["N", 0.1667, 0.3333, 0.0629], ["N", 0.3333, 0.6667, 0.0629], ["N", 0.3333, 0.1667, 0.0629], ["N", 0.5, 0.5, 0.0629], ["N", 0.6667, 0.8333, 0.0629], ["N", 0.5, 0.0, 0.0629], ["N", 0.6667, 0.3333, 0.0629], ["N", 0.8333, 0.6667, 0.0629], ["N", 0.8333, 0.1667, 0.0629], ["Ga", 0.0, 0.5, 0.101], ["Ga", 0.1667, 0.8333, 0.101], ["Ga", 0.0, 0.0, 0.101], ["Ga", 0.1667, 0.3333, 0.101], ["Ga", 0.3333, 0.6667, 0.101], ["Ga", 0.3333, 0.1667, 0.101], ["Ga", 0.5, 0.5, 0.101], ["Ga", 0.6667, 0.8333, 0.101], ["Ga", 0.5, 0.0, 0.101], ["Ga", 0.6667, 0.3333, 0.101], ["Ga", 0.8333, 0.6667, 0.101], ["Ga", 0.8333, 0.1667, 0.101], ["N", 0.1667, 0.6667, 0.1134], ["N", 0.3333, 1.0, 0.1134], ["N", 0.1667, 0.1667, 0.1134], ["N", 0.3333, 0.5, 0.1134], ["N", 0.5, 0.8333, 0.1134], ["N", 0.5, 0.3333, 0.1134], ["N", 0.6667, 0.6667, 0.1134], ["N", 0.8333, 1.0, 0.1134], ["N", 0.6667, 0.1667, 0.1134], ["N", 0.8333, 0.5, 0.1134], ["N", 0.0, 0.8333, 0.1134], ["N", 1.0, 0.3333, 0.1134], ["Ga", 0.1667, 0.6667, 0.1515], ["Ga", 0.3333, 1.0, 0.1515], ["Ga", 0.1667, 0.1667, 0.1515], ["Ga", 0.3333, 0.5, 0.1515], ["Ga", 0.5, 0.8333, 0.1515], ["Ga", 0.5, 0.3333, 0.1515], ["Ga", 0.6667, 0.6667, 0.1515], ["Ga", 0.8333, 1.0, 0.1515], ["Ga", 0.6667, 0.1667, 0.1515], ["Ga", 0.8333, 0.5, 0.1515], ["Ga", 0.0, 0.8333, 0.1515], ["Ga", 1.0, 0.3333, 0.1515], ["N", 0.0, 0.5, 0.1639], ["N", 0.1667, 0.8333, 0.1639], ["N", 0.0, 0.0, 0.1639], ["N", 0.1667, 0.3333, 0.1639], ["N", 0.3333, 0.6667, 0.1639], ["N", 0.3333, 0.1667, 0.1639], ["N", 0.5, 0.5, 0.1639], ["N", 0.6667, 0.8333, 0.1639], ["N", 0.5, 0.0, 0.1639], ["N", 0.6667, 0.3333, 0.1639], ["N", 0.8333, 0.6667, 0.1639], ["N", 0.8333, 0.1667, 0.1639], ["Ga", 0.0, 0.5, 0.202], ["Ga", 0.1667, 0.8333, 0.202], ["Ga", 0.0, 0.0, 0.202], ["Ga", 0.1667, 0.3333, 0.202], ["Ga", 0.3333, 0.6667, 0.202], ["Ga", 0.3333, 0.1667, 0.202], ["Ga", 0.5, 0.5, 0.202], ["Ga", 0.6667, 0.8333, 0.202], ["Ga", 0.5, 0.0, 0.202], ["Ga", 0.6667, 0.3333, 0.202], ["Ga", 0.8333, 0.6667, 0.202], ["Ga", 0.8333, 0.1667, 0.202], ["N", 0.1667, 0.6667, 0.2144], ["N", 0.3333, 1.0, 0.2144], ["N", 0.1667, 0.1667, 0.2144], ["N", 0.3333, 0.5, 0.2144], ["N", 0.5, 0.8333, 0.2144], ["N", 0.5, 0.3333, 0.2144], ["N", 0.6667, 0.6667, 0.2144], ["N", 0.8333, 1.0, 0.2144], ["N", 0.6667, 0.1667, 0.2144], ["N", 0.8333, 0.5, 0.2144], ["N", 0.0, 0.8333, 0.2144], ["N", 1.0, 0.3333, 0.2144], ["H", 0.3333, 1.0, 0.2343], ["H", 0.1667, 0.1667, 0.2343], ["H", 0.3333, 0.5, 0.2343], ["H", 0.5, 0.8333, 0.2343], ["H", 0.6667, 0.6667, 0.2343], ["H", 0.6667, 0.1667, 0.2343], ["H", 0.8333, 0.5, 0.2343], ["H", 0.0, 0.8333, 0.2343], ["H", 1.0, 0.3333, 0.2343], ["O", 0.2814, 0.4987, 0.61], ["O", 0.6285, 0.0923, 0.8753], ["O", 0.669, 0.1609, 0.6194], ["P", 0.1281, 0.4138, 0.597], ["O", 0.2064, 0.8314, 0.9659], ["O", 0.4347, 0.4784, 0.9636], ["O", 0.8083, 0.1834, 0.5796], ["P", 0.8366, 0.2656, 0.9506], ["O", 0.0328, 0.3527, 0.621], ["P", 0.6692, 0.1688, 0.5893], ["O", 0.1961, 0.9865, 0.6199], ["O", 0.8718, 0.7105, 0.9644], ["P", 0.88, 0.8475, 0.9555], ["P", 0.4691, 0.8437, 0.7532], ["O", 0.3068, 0.1567, 0.9662], ["O", 0.4812, 0.7908, 0.7813], ["O", 0.672, 0.6159, 0.654], ["P", 0.614, 0.3055, 0.9349], ["O", 0.8513, 0.2459, 0.654], ["P", 0.1621, 0.6257, 0.683], ["O", 0.6948, 0.8503, 0.5791], ["O", 0.6125, 0.2148, 0.6625], ["O", 0.4149, 0.5289, 0.7263], ["Mg", 0.4641, 0.9058, 0.8609], ["O", 0.7124, 0.2335, 0.932], ["P", 0.9288, 0.4908, 0.7175], ["O", 0.9793, 0.3312, 0.9345], ["O", 0.1944, 0.0478, 0.9249], ["O", 0.1812, 0.8598, 0.58], ["O", 0.4771, 0.9906, 0.7598], ["O", 0.5547, 0.9605, 0.6603], ["P", 0.5775, 0.8755, 0.8058], ["O", 0.2904, 0.8513, 0.8791], ["P", 0.0124, 0.3373, 0.6519], ["O", 0.7911, 0.4191, 0.6331], ["O", 0.4746, 0.8678, 0.826], ["O", 0.4967, 0.4482, 0.688], ["O", 0.5906, 0.8589, 0.8843], ["O", 0.378, 0.2419, 0.6322], ["O", 0.9285, 0.6269, 0.7273], ["O", 0.7383, 0.447, 0.7634], ["O", 0.3637, 0.0252, 0.6542], ["O", 0.8288, 0.4072, 0.6974], ["O", 0.0455, 0.9847, 0.5807], ["O", 0.0861, 0.5465, 0.7094], ["O", 0.8895, 0.385, 0.7922], ["P", 0.0367, 0.0932, 0.6521], ["P", 0.6234, 0.4901, 0.7584], ["O", 0.3677, 0.7272, 0.9641], ["O", 0.0775, 0.4828, 0.6619], ["O", 0.7407, 0.8401, 0.9619], ["P", 0.5814, 0.1066, 0.7791], ["O", 0.544, 0.491, 0.7807], ["Mg", 0.729, 0.8379, 0.6586], ["O", 0.0366, 0.1111, 0.6239], ["O", 0.47, 0.0521, 0.6994], ["O", 0.4708, 0.9858, 0.9648], ["O", 0.4002, 0.6766, 0.5768], ["O", 0.1209, 0.723, 0.6732], ["O", 0.6848, 0.8404, 0.8119], ["O", 0.3405, 0.8576, 0.9256], ["P", 0.717, 0.7573, 0.5985], ["P", 0.2915, 0.1015, 0.6424], ["O", 0.2465, 0.4665, 0.9323], ["O", 0.813, 0.0743, 0.9047], ["P", 0.1211, 0.4043, 0.9511], ["O", 0.6521, 0.0355, 0.7944], ["O", 0.2969, 0.2637, 0.714], ["O", 0.4929, 0.5687, 0.916], ["O", 0.5876, 0.8649, 0.7359], ["P", 0.42, 0.5722, 0.5928], ["O", 0.052, 0.9719, 0.8831], ["O", 0.5257, 0.1809, 0.7933], ["O", 0.5434, 0.0316, 0.5798], ["O", 0.4576, 0.1713, 0.9277], ["O", 0.087, 0.5062, 0.5819], ["O", 0.7693, 0.671, 0.5834], ["O", 0.5991, 0.324, 0.9639], ["O", 0.3083, 0.1263, 0.5797], ["O", 0.9116, 0.9941, 0.6673], ["O", 0.3061, 0.6487, 0.6839], ["P", 0.3969, 0.4711, 0.935], ["O", 0.851, 0.3759, 0.9701], ["O", 0.5434, 0.3982, 0.7339], ["O", 0.9248, 0.8706, 0.9257], ["O", 0.3337, 0.3061, 0.9266], ["O", 0.1289, 0.3038, 0.5796], ["P", 0.8315, 0.6946, 0.7231], ["O", 0.7074, 0.2088, 0.7596], ["P", 0.0639, 0.924, 0.9086], ["P", 0.1815, 0.9923, 0.5901], ["O", 0.1209, 0.5147, 0.9683], ["O", 0.0972, 0.8038, 0.9118], ["O", 0.6578, 0.2956, 0.5804], ["O", 0.169, 0.0814, 0.6616], ["O", 0.9068, 0.8446, 0.7193], ["P", 0.6864, 0.0117, 0.8888], ["O", 0.1611, 0.6197, 0.9058], ["O", 0.4322, 0.4615, 0.5774], ["O", 0.7259, 0.6438, 0.7466], ["O", 0.5525, 0.6495, 0.6094], ["O", 0.79, 0.8326, 0.6221], ["P", 0.8174, 0.3636, 0.7678], ["O", 0.0763, 0.2555, 0.6636], ["O", 0.6543, 0.4195, 0.9168], ["O", 0.126, 0.2902, 0.9669], ["O", 0.7424, 0.6018, 0.6995], ["O", 0.3336, 0.7461, 0.7405], ["O", 0.8132, 0.1357, 0.9648], ["Mg", 0.4488, 0.7073, 0.7122], ["P", 0.3445, 0.847, 0.9556], ["P", 0.2205, 0.7696, 0.903], ["O", 0.9222, 0.4127, 0.7435], ["P", 0.4178, 0.4021, 0.7173], ["O", 0.6006, 0.7175, 0.6882], ["P", 0.5006, 0.047, 0.6722], ["P", 0.6227, 0.5943, 0.6812], ["O", 0.0025, 0.9782, 0.9676], ["P", 0.7298, 0.2775, 0.6425], ["P", 0.3226, 0.1705, 0.9375]]}, "structure_after_r2scan": {"lattice_angstrom": [[9.567, 5.524, 0.0], [-9.567, 5.524, 0.0], [0.0, 0.0, 51.433]], "sites_fractional": [["Ga", 0.0091, 0.4997, 0.5475], ["Ga", 0.1672, 0.8327, 0.5441], ["Ga", 0.0059, 0.9985, 0.5467], ["Ga", 0.1643, 0.3293, 0.5439], ["Ga", 0.339, 0.6689, 0.5429], ["Ga", 0.3342, 0.1639, 0.5453], ["Ga", 0.494, 0.4958, 0.5432], ["Ga", 0.6674, 0.8353, 0.5432], ["Ga", 0.5034, 0.0039, 0.5448], ["Ga", 0.6692, 0.3326, 0.5457], ["Ga", 0.8253, 0.6698, 0.5485], ["Ga", 0.8327, 0.1662, 0.5445], ["N", 0.1689, 0.6664, 0.5335], ["N", 0.3358, 0.9994, 0.5322], ["N", 0.1684, 0.1655, 0.5329], ["N", 0.328, 0.4968, 0.5314], ["N", 0.5029, 0.8386, 0.5319], ["N", 0.5015, 0.3316, 0.5337], ["N", 0.6617, 0.6635, 0.5325], ["N", 0.8409, 0.0027, 0.5335], ["N", 0.6687, 0.1688, 0.5314], ["N", 0.8392, 0.5055, 0.5369], ["N", 0.9949, 0.8276, 0.5335], ["N", 0.9989, 0.3334, 0.5328], ["Ga", 0.1664, 0.6664, 0.495], ["Ga", 0.3343, 0.0002, 0.4947], ["Ga", 0.1666, 0.166, 0.495], ["Ga", 0.3323, 0.4993, 0.494], ["Ga", 0.5007, 0.835, 0.4943], ["Ga", 0.5001, 0.3323, 0.4951], ["Ga", 0.6667, 0.6662, 0.4947], ["Ga", 0.8356, 0.0013, 0.4951], ["Ga", 0.6667, 0.1667, 0.4944], ["Ga", 0.8348, 0.5017, 0.4964], ["Ga", 0.9984, 0.8323, 0.4954], ["Ga", 0.9995, 0.3336, 0.4949], ["N", 0.0, 0.5, 0.4826], ["N", 0.1667, 0.8333, 0.4826], ["N", 0.0, 0.0, 0.4826], ["N", 0.1667, 0.3333, 0.4826], ["N", 0.3333, 0.6667, 0.4826], ["N", 0.3333, 0.1667, 0.4826], ["N", 0.5, 0.5, 0.4826], ["N", 0.6667, 0.8333, 0.4826], ["N", 0.5, 0.0, 0.4826], ["N", 0.6667, 0.3333, 0.4826], ["N", 0.8333, 0.6667, 0.4826], ["N", 0.8333, 0.1667, 0.4826], ["Ga", 0.0, 0.5, 0.4445], ["Ga", 0.1667, 0.8333, 0.4445], ["Ga", 0.0, 0.0, 0.4445], ["Ga", 0.1667, 0.3333, 0.4445], ["Ga", 0.3333, 0.6667, 0.4445], ["Ga", 0.3333, 0.1667, 0.4445], ["Ga", 0.5, 0.5, 0.4445], ["Ga", 0.6667, 0.8333, 0.4445], ["Ga", 0.5, 0.0, 0.4445], ["Ga", 0.6667, 0.3333, 0.4445], ["Ga", 0.8333, 0.6667, 0.4445], ["Ga", 0.8333, 0.1667, 0.4445], ["N", 0.1667, 0.6667, 0.4321], ["N", 0.3333, 1.0, 0.4321], ["N", 0.1667, 0.1667, 0.4321], ["N", 0.3333, 0.5, 0.4321], ["N", 0.5, 0.8333, 0.4321], ["N", 0.5, 0.3333, 0.4321], ["N", 0.6667, 0.6667, 0.4321], ["N", 0.8333, 1.0, 0.4321], ["N", 0.6667, 0.1667, 0.4321], ["N", 0.8333, 0.5, 0.4321], ["N", 0.0, 0.8333, 0.4321], ["N", 1.0, 0.3333, 0.4321], ["Ga", 0.1667, 0.6667, 0.394], ["Ga", 0.3333, 1.0, 0.394], ["Ga", 0.1667, 0.1667, 0.394], ["Ga", 0.3333, 0.5, 0.394], ["Ga", 0.5, 0.8333, 0.394], ["Ga", 0.5, 0.3333, 0.394], ["Ga", 0.6667, 0.6667, 0.394], ["Ga", 0.8333, 1.0, 0.394], ["Ga", 0.6667, 0.1667, 0.394], ["Ga", 0.8333, 0.5, 0.394], ["Ga", 0.0, 0.8333, 0.394], ["Ga", 1.0, 0.3333, 0.394], ["N", 0.0, 0.5, 0.3816], ["N", 0.1667, 0.8333, 0.3816], ["N", 0.0, 0.0, 0.3816], ["N", 0.1667, 0.3333, 0.3816], ["N", 0.3333, 0.6667, 0.3816], ["N", 0.3333, 0.1667, 0.3816], ["N", 0.5, 0.5, 0.3816], ["N", 0.6667, 0.8333, 0.3816], ["N", 0.5, 0.0, 0.3816], ["N", 0.6667, 0.3333, 0.3816], ["N", 0.8333, 0.6667, 0.3816], ["N", 0.8333, 0.1667, 0.3816], ["Ga", 0.0, 0.5, 0.3435], ["Ga", 0.1667, 0.8333, 0.3435], ["Ga", 0.0, 0.0, 0.3435], ["Ga", 0.1667, 0.3333, 0.3435], ["Ga", 0.3333, 0.6667, 0.3435], ["Ga", 0.3333, 0.1667, 0.3435], ["Ga", 0.5, 0.5, 0.3435], ["Ga", 0.6667, 0.8333, 0.3435], ["Ga", 0.5, 0.0, 0.3435], ["Ga", 0.6667, 0.3333, 0.3435], ["Ga", 0.8333, 0.6667, 0.3435], ["Ga", 0.8333, 0.1667, 0.3435], ["N", 0.1667, 0.6667, 0.3311], ["N", 0.3333, 1.0, 0.3311], ["N", 0.1667, 0.1667, 0.3311], ["N", 0.3333, 0.5, 0.3311], ["N", 0.5, 0.8333, 0.3311], ["N", 0.5, 0.3333, 0.3311], ["N", 0.6667, 0.6667, 0.3311], ["N", 0.8333, 1.0, 0.3311], ["N", 0.6667, 0.1667, 0.3311], ["N", 0.8333, 0.5, 0.3311], ["N", 0.0, 0.8333, 0.3311], ["N", 1.0, 0.3333, 0.3311], ["H", 0.3333, 1.0, 0.3113], ["H", 0.1667, 0.1667, 0.3113], ["H", 0.3333, 0.5, 0.3113], ["H", 0.5, 0.8333, 0.3113], ["H", 0.6667, 0.6667, 0.3113], ["H", 0.6667, 0.1667, 0.3113], ["H", 0.8333, 0.5, 0.3113], ["H", 0.0, 0.8333, 0.3113], ["H", 1.0, 0.3333, 0.3113], ["Ga", 0.9989, 0.4924, 0.9985], ["Ga", 0.1677, 0.8324, 0.0018], ["Ga", 0.0043, 0.0019, 0.0028], ["Ga", 0.1632, 0.3293, 0.0023], ["Ga", 0.3305, 0.6675, 0.9995], ["Ga", 0.3357, 0.1673, 0.0012], ["Ga", 0.4928, 0.4962, 0.9989], ["Ga", 0.6733, 0.8335, 0.9978], ["Ga", 0.5003, 1.0, 0.0005], ["Ga", 0.6706, 0.3359, 0.9982], ["Ga", 0.8369, 0.6692, 0.0001], ["Ga", 0.8312, 0.1618, 0.0018], ["N", 0.1641, 0.6637, 0.013], ["N", 0.3349, 0.0014, 0.0133], ["N", 0.1699, 0.1673, 0.0137], ["N", 0.3301, 0.5011, 0.0122], ["N", 0.5065, 0.8338, 0.0115], ["N", 0.501, 0.3359, 0.0122], ["N", 0.6637, 0.6628, 0.0108], ["N", 0.8333, 0.9972, 0.0131], ["N", 0.6651, 0.1675, 0.012], ["N", 0.8352, 0.5031, 0.0116], ["N", 0.0026, 0.8331, 0.0137], ["N", 0.996, 0.3285, 0.0136], ["Ga", 0.1661, 0.6656, 0.0505], ["Ga", 0.3336, 0.0003, 0.0509], ["Ga", 0.1674, 0.1669, 0.0513], ["Ga", 0.3334, 0.501, 0.0503], ["Ga", 0.5015, 0.8334, 0.0498], ["Ga", 0.5006, 0.3343, 0.0501], ["Ga", 0.6659, 0.6661, 0.0497], ["Ga", 0.8324, 0.9992, 0.0508], ["Ga", 0.6659, 0.1672, 0.0502], ["Ga", 0.8338, 0.5005, 0.0499], ["Ga", 0.0005, 0.8326, 0.0511], ["Ga", 0.9993, 0.3334, 0.0509], ["N", 0.0, 0.5, 0.0629], ["N", 0.1667, 0.8333, 0.0629], ["N", 0.0, 0.0, 0.0629], ["N", 0.1667, 0.3333, 0.0629], ["N", 0.3333, 0.6667, 0.0629], ["N", 0.3333, 0.1667, 0.0629], ["N", 0.5, 0.5, 0.0629], ["N", 0.6667, 0.8333, 0.0629], ["N", 0.5, 0.0, 0.0629], ["N", 0.6667, 0.3333, 0.0629], ["N", 0.8333, 0.6667, 0.0629], ["N", 0.8333, 0.1667, 0.0629], ["Ga", 0.0, 0.5, 0.101], ["Ga", 0.1667, 0.8333, 0.101], ["Ga", 0.0, 0.0, 0.101], ["Ga", 0.1667, 0.3333, 0.101], ["Ga", 0.3333, 0.6667, 0.101], ["Ga", 0.3333, 0.1667, 0.101], ["Ga", 0.5, 0.5, 0.101], ["Ga", 0.6667, 0.8333, 0.101], ["Ga", 0.5, 0.0, 0.101], ["Ga", 0.6667, 0.3333, 0.101], ["Ga", 0.8333, 0.6667, 0.101], ["Ga", 0.8333, 0.1667, 0.101], ["N", 0.1667, 0.6667, 0.1134], ["N", 0.3333, 1.0, 0.1134], ["N", 0.1667, 0.1667, 0.1134], ["N", 0.3333, 0.5, 0.1134], ["N", 0.5, 0.8333, 0.1134], ["N", 0.5, 0.3333, 0.1134], ["N", 0.6667, 0.6667, 0.1134], ["N", 0.8333, 1.0, 0.1134], ["N", 0.6667, 0.1667, 0.1134], ["N", 0.8333, 0.5, 0.1134], ["N", 0.0, 0.8333, 0.1134], ["N", 1.0, 0.3333, 0.1134], ["Ga", 0.1667, 0.6667, 0.1515], ["Ga", 0.3333, 1.0, 0.1515], ["Ga", 0.1667, 0.1667, 0.1515], ["Ga", 0.3333, 0.5, 0.1515], ["Ga", 0.5, 0.8333, 0.1515], ["Ga", 0.5, 0.3333, 0.1515], ["Ga", 0.6667, 0.6667, 0.1515], ["Ga", 0.8333, 1.0, 0.1515], ["Ga", 0.6667, 0.1667, 0.1515], ["Ga", 0.8333, 0.5, 0.1515], ["Ga", 0.0, 0.8333, 0.1515], ["Ga", 1.0, 0.3333, 0.1515], ["N", 0.0, 0.5, 0.1639], ["N", 0.1667, 0.8333, 0.1639], ["N", 0.0, 0.0, 0.1639], ["N", 0.1667, 0.3333, 0.1639], ["N", 0.3333, 0.6667, 0.1639], ["N", 0.3333, 0.1667, 0.1639], ["N", 0.5, 0.5, 0.1639], ["N", 0.6667, 0.8333, 0.1639], ["N", 0.5, 0.0, 0.1639], ["N", 0.6667, 0.3333, 0.1639], ["N", 0.8333, 0.6667, 0.1639], ["N", 0.8333, 0.1667, 0.1639], ["Ga", 0.0, 0.5, 0.202], ["Ga", 0.1667, 0.8333, 0.202], ["Ga", 0.0, 0.0, 0.202], ["Ga", 0.1667, 0.3333, 0.202], ["Ga", 0.3333, 0.6667, 0.202], ["Ga", 0.3333, 0.1667, 0.202], ["Ga", 0.5, 0.5, 0.202], ["Ga", 0.6667, 0.8333, 0.202], ["Ga", 0.5, 0.0, 0.202], ["Ga", 0.6667, 0.3333, 0.202], ["Ga", 0.8333, 0.6667, 0.202], ["Ga", 0.8333, 0.1667, 0.202], ["N", 0.1667, 0.6667, 0.2144], ["N", 0.3333, 1.0, 0.2144], ["N", 0.1667, 0.1667, 0.2144], ["N", 0.3333, 0.5, 0.2144], ["N", 0.5, 0.8333, 0.2144], ["N", 0.5, 0.3333, 0.2144], ["N", 0.6667, 0.6667, 0.2144], ["N", 0.8333, 1.0, 0.2144], ["N", 0.6667, 0.1667, 0.2144], ["N", 0.8333, 0.5, 0.2144], ["N", 0.0, 0.8333, 0.2144], ["N", 1.0, 0.3333, 0.2144], ["H", 0.3333, 1.0, 0.2343], ["H", 0.1667, 0.1667, 0.2343], ["H", 0.3333, 0.5, 0.2343], ["H", 0.5, 0.8333, 0.2343], ["H", 0.6667, 0.6667, 0.2343], ["H", 0.6667, 0.1667, 0.2343], ["H", 0.8333, 0.5, 0.2343], ["H", 0.0, 0.8333, 0.2343], ["H", 1.0, 0.3333, 0.2343], ["O", 0.282, 0.4995, 0.6107], ["O", 0.5861, 0.062, 0.8834], ["O", 0.6773, 0.1637, 0.6199], ["P", 0.1281, 0.4128, 0.5977], ["O", 0.2021, 0.8293, 0.9665], ["O", 0.4278, 0.4723, 0.9642], ["O", 0.8093, 0.1807, 0.5799], ["P", 0.8319, 0.2646, 0.9506], ["O", 0.0339, 0.3502, 0.6217], ["P", 0.6733, 0.1718, 0.59], ["O", 0.2026, 0.9727, 0.62], ["O", 0.8671, 0.712, 0.9645], ["P", 0.8734, 0.8481, 0.9554], ["P", 0.4733, 0.8647, 0.7575], ["O", 0.2983, 0.1522, 0.9657], ["O", 0.4741, 0.7905, 0.7841], ["O", 0.6763, 0.6569, 0.6555], ["P", 0.6072, 0.3013, 0.9357], ["O", 0.8561, 0.2343, 0.655], ["P", 0.1467, 0.6214, 0.6851], ["O", 0.6837, 0.8514, 0.5782], ["O", 0.6101, 0.1653, 0.6653], ["O", 0.4117, 0.5721, 0.7264], ["Mg", 0.4372, 0.8785, 0.8643], ["O", 0.7084, 0.2336, 0.9321], ["P", 0.9174, 0.4844, 0.7194], ["O", 0.9744, 0.3281, 0.9346], ["O", 0.1876, 0.0488, 0.9239], ["O", 0.1859, 0.8564, 0.5795], ["O", 0.4907, 0.0114, 0.7679], ["O", 0.564, 0.9294, 0.6494], ["P", 0.5594, 0.8593, 0.8103], ["O", 0.255, 0.8047, 0.8803], ["P", 0.018, 0.3309, 0.6531], ["O", 0.7698, 0.4036, 0.6411], ["O", 0.4536, 0.8596, 0.8288], ["O", 0.4938, 0.493, 0.6879], ["O", 0.566, 0.8318, 0.8869], ["O", 0.4077, 0.2152, 0.6335], ["O", 0.9216, 0.6241, 0.7278], ["O", 0.6919, 0.4062, 0.7572], ["O", 0.3602, 0.987, 0.6552], ["O", 0.8154, 0.3969, 0.6999], ["O", 0.0475, 0.9775, 0.5812], ["O", 0.0752, 0.5375, 0.7113], ["O", 0.8737, 0.4538, 0.7938], ["P", 0.0541, 0.0925, 0.6513], ["P", 0.6071, 0.4888, 0.7576], ["O", 0.3634, 0.7253, 0.9644], ["O", 0.0755, 0.4729, 0.6638], ["O", 0.734, 0.8392, 0.9622], ["P", 0.6015, 0.1141, 0.7883], ["O", 0.5388, 0.4893, 0.7814], ["Mg", 0.7199, 0.8638, 0.6566], ["O", 0.0684, 0.119, 0.6232], ["O", 0.4781, 0.9511, 0.6944], ["O", 0.466, 0.983, 0.9646], ["O", 0.3936, 0.6762, 0.5772], ["O", 0.0872, 0.703, 0.6749], ["O", 0.6475, 0.8032, 0.8188], ["O", 0.3283, 0.8503, 0.9258], ["P", 0.7146, 0.767, 0.5982], ["P", 0.3025, 0.0791, 0.6431], ["O", 0.2433, 0.4647, 0.9325], ["O", 0.7721, 0.0414, 0.9119], ["P", 0.117, 0.4028, 0.9509], ["O", 0.6579, 0.0223, 0.8012], ["O", 0.2811, 0.3095, 0.7108], ["O", 0.4926, 0.572, 0.9175], ["O", 0.594, 0.8884, 0.7408], ["P", 0.4197, 0.5768, 0.5934], ["O", 0.0404, 0.9648, 0.8826], ["O", 0.5541, 0.188, 0.8048], ["O", 0.5436, 0.038, 0.5804], ["O", 0.452, 0.1689, 0.9276], ["O", 0.0839, 0.5032, 0.5826], ["O", 0.7682, 0.6803, 0.5835], ["O", 0.588, 0.3071, 0.9651], ["O", 0.3093, 0.1237, 0.5804], ["O", 0.9234, 0.9937, 0.6648], ["O", 0.2953, 0.6609, 0.6853], ["P", 0.3944, 0.4699, 0.9353], ["O", 0.8479, 0.3758, 0.9701], ["O", 0.5184, 0.4191, 0.7325], ["O", 0.9151, 0.8719, 0.9257], ["O", 0.3308, 0.3061, 0.9266], ["O", 0.1321, 0.3056, 0.58], ["P", 0.8335, 0.7026, 0.7253], ["O", 0.7329, 0.2151, 0.7702], ["P", 0.0533, 0.9212, 0.9082], ["P", 0.1846, 0.9867, 0.5905], ["O", 0.1182, 0.5117, 0.9688], ["O", 0.0834, 0.8006, 0.9136], ["O", 0.6679, 0.3022, 0.5813], ["O", 0.1839, 0.0737, 0.6615], ["O", 0.9178, 0.8525, 0.7244], ["P", 0.6501, 0.9815, 0.8947], ["O", 0.1276, 0.6037, 0.9146], ["O", 0.4358, 0.4682, 0.578], ["O", 0.7268, 0.6426, 0.7488], ["O", 0.5522, 0.6573, 0.6099], ["O", 0.7919, 0.853, 0.6204], ["P", 0.8064, 0.3803, 0.7703], ["O", 0.0888, 0.2523, 0.6631], ["O", 0.6497, 0.4235, 0.9198], ["O", 0.1212, 0.2883, 0.9669], ["O", 0.7413, 0.6251, 0.7007], ["O", 0.3384, 0.7849, 0.7434], ["O", 0.8083, 0.1358, 0.9653], ["Mg", 0.4532, 0.7602, 0.7122], ["P", 0.3388, 0.844, 0.9557], ["P", 0.194, 0.7484, 0.9061], ["O", 0.9122, 0.4134, 0.7462], ["P", 0.4056, 0.4434, 0.7159], ["O", 0.6149, 0.7621, 0.6907], ["P", 0.5034, 0.9932, 0.6671], ["P", 0.6286, 0.6358, 0.683], ["O", 0.9962, 0.9786, 0.9675], ["P", 0.7269, 0.2595, 0.6461], ["P", 0.316, 0.1679, 0.9369]]}, "definitions": "The barrier for holes is the channel's valence edge less the insulator's, and that for electrons is the insulator's conduction edge less the channel's. By our own rule, the glass's valence edge passes over one filled level for every 20 anions, which in oxides usually puts it 0.2 to 0.7 eV under the highest, and with nitrogen can put it further. Its conduction edge passes over up to as many empty levels that are spread over fewer than ten atoms.", "notes_on_the_results": {"why_null": "Most of this design's stacks have no gap, so charge can cross their interfaces and pin the line-up. The mean barriers are left null, as are those of each stack with no gap."}, "run_times": ["r²SCAN and HSE06 on the channel's crystal (4 atoms): 11 s on 16 vCPUs (Intel Xeon).", "melt, quench and vibrations of the glass with PET-MAD, 6 runs (111 atoms): 1,354 to 2,381 s each on 4 vCPUs (AMD EPYC, Intel Xeon).", "r²SCAN relaxation of the glass in the DFT code, 6 runs (111 atoms): 363 to 863 s each on 16 vCPUs (AMD EPYC, Intel Xeon).", "levels of the glass in the DFT code, once with HSE06 and twice with dielectric-dependent PBE0, 6 runs (111 atoms): 276 to 502 s each on 16 vCPUs (AMD EPYC, Intel Xeon).", "melt and quench of the insulator on the channel with PET-MAD, 10 runs (288 atoms): 919 to 1,738 s each on 16 vCPUs (AMD EPYC, Intel Xeon).", "r²SCAN relaxation of the stack in the DFT code, 10 runs (378 atoms): 528 to 1,301 s each on 16 vCPUs (AMD EPYC, Intel Xeon)."]}